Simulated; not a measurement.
{"formula": "Sc3AgAl", "space_group": "Cmcm", "property": "relaxed structure and formation energy", "method": {"name": "r²SCAN", "program": "dft", "known_error": "On alloys and other crystals with few anions or none in our tests, it missed measured formation enthalpies by 0.05 eV per atom and volumes by 1.5% on average. Its competing phases and elements may have used any of our builds. Put on one zero, their energies agreed within 0.13 meV per atom in nine of ten, but about one magnetic run in fifty ended in another state."}, "notes": ["A learned potential took the relaxation's first steps, and DFT finished it. No distortion of lower symmetry was looked for, except any that an order of spins or orbitals brings, so the crystal may be unstable against one.", "The hull is built from a list of measured and predicted phases of these elements, in the same method. Most of those were relaxed by a learned potential and then loosely by DFT, which in a few left the potential's cell as it was.", "In our tests the cohesive energies of 22 transition metals missed by 0.4 eV per atom on average, and a compound carries its elements' errors in proportion.", "The states at the Fermi level are averaged over about 0.1 eV.", "A label such as Sc1 counts that element's sites, in the structure's order.", "The formation energy is relative to hcp Sc (ferromagnetic in r²SCAN, unlike the real metal; the moments lower that metal by about 40 meV per Sc atom), fcc Ag and fcc Al.", "Our list of phases has no other structure of this formula, so none was compared.", "r²SCAN can give a metal moments that are too large, or that the real one lacks, and can choose the wrong order."], "caution": "Some of these results are doubtful; see the notes after them.", "values": {"formation_energy_eV_per_atom": -0.284, "energy_above_hull_meV_per_atom": 48, "cohesive_energy_eV_per_atom": 3.99, "band_gap_eV": 0.0, "states_at_fermi_level_per_eV_per_atom": 0.69, "unenhanced_sommerfeld_coefficient_mJ_per_K2_per_mol_of_atoms": 1.62, "density_g_per_cm3": 4.27, "volume_Å3_per_atom": 21.0, "magnetic_order": "ferromagnetic", "kind_of_order_is_decided_in_this_method": false, "net_moment_μB_per_formula_unit": 1.53, "dimensions_of_bonding": 3, "is_polar": false, "nearest_neighbours_Å": {"Sc–Al": 2.93, "Sc–Ag": 2.94}, "neighbours": {"Sc1": "2 Al at 2.96 Å, 2 Ag at 2.97 Å and 9 Sc at 3.20 to 3.45 Å", "Sc2": "4 Ag (2 at 2.96 and 2 at 2.98 Å), 4 Al (2 at 2.97 and 2 at 2.98 Å) and 6 Sc (4 at 3.41, 1 at 3.42 and 1 at 3.45 Å)", "Sc3": "2 Al at 2.93 Å, 2 Ag at 2.94 Å and 9 Sc at 3.23 to 3.42 Å", "Ag": "8 Sc at 2.94 to 2.98 Å and 5 Al (4 at 3.41 and 1 at 3.47 Å)", "Al": "8 Sc at 2.93 to 2.98 Å and 5 Ag (4 at 3.41 and 1 at 3.47 Å)"}, "lowest_mixture_of_other_formulas": [{"formula": "Sc2Al", "space_group": "P6_3/mmc", "share_of_atoms": 0.6, "formation_energy_eV_per_atom": -0.376, "structure_is_from": "the Materials Project"}, {"formula": "ScAg", "space_group": "Pm-3m", "share_of_atoms": 0.4, "formation_energy_eV_per_atom": -0.266, "structure_is_from": "the Materials Project"}], "energy_above_that_mixture_meV_per_atom": 48}, "structure": {"cell": {"a": 4.826, "b": 18.032, "c": 4.826}, "sites": [["Sc", "4c", 0, 0.0583, 0.25], ["Sc", "4c", 0, 0.2494, 0.25], ["Sc", "4c", 0, 0.439, 0.25], ["Ag", "4c", 0, 0.6539, 0.25], ["Al", "4c", 0, 0.8464, 0.25]], "relaxed_in": "r²SCAN", "before_relaxation": {"source": "a calculated one from the Alexandria database", "space_group": "Cmcm", "cell": {"a": 4.663, "b": 19.42, "c": 4.664}, "sites": [["Sc", "4c", 0, 0.0589, 0.25], ["Sc", "4c", 0, 0.2495, 0.25], ["Sc", "4c", 0, 0.4384, 0.25], ["Ag", "4c", 0, 0.6578, 0.25], ["Al", "4c", 0, 0.8444, 0.25]]}}, "notes_on_the_results": {"notes": ["The magnetic order is undecided, since the lowest states are too close to rank with confidence."]}, "run_times": {"relaxation_and_ground_state": ["The learned potential PET-MAD, first guess at the structure, which DFT may not use (10 atoms): 14 s on 4 vCPUs (AMD EPYC).", "r²SCAN single point, 9 runs: from 12 s (10 atoms, 48 k-points, spin-polarised) to 35 s (10 atoms, 160 k-points, spin-polarised, light settings) on 4 vCPUs (AMD EPYC), summing to 3.5 min.", "r²SCAN single point, 17 runs (spin-polarised): from 12 s (10 atoms, 288 k-points, light settings) to 90 s (40 atoms, 72 k-points, light settings) on 16 vCPUs (AMD EPYC), summing to 8.7 min.", "r²SCAN relaxation, 3 runs (spin-polarised): from 22 s (10 atoms, 196 k-points, 5 steps) to 46 s (20 atoms, 112 k-points, 5 steps) on 16 vCPUs (AMD EPYC), summing to 1.7 min.", "r²SCAN single point, 5 runs (10 atoms, spin-polarised, light settings): from 66 s (144 k-points) to 1.9 min (160 k-points) on 4 vCPUs (AMD EPYC), summing to 8.3 min.", "r²SCAN single point, 3 runs (20 atoms, spin-polarised, light settings): from 48 s (80 k-points) to 91 s (72 k-points) on 16 vCPUs (AMD EPYC), summing to 3.8 min.", "r²SCAN single point with band energies (10 atoms, 400 k-points, bands at 202 k-points, spin-polarised): 29 s on 16 vCPUs (AMD EPYC).", "Together these used 4.7 vCPU-hours."]}}